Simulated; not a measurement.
{"formula": "ErReB4", "space_group": "Pbam", "property": "orbital make-up of the electronic states", "method": {"name": "r²SCAN, with Löwdin's projections of the states", "program": "our DFT code", "known_error": "In our tests on 61 crystals, our DFT code and VASP agreed within 0.05 eV on a centre and 1 point on a share nine times in ten, but another choice of orbitals often changes a share by 10 to 60% of itself, and typically moves a centre by 0.1 eV, or by 0.3 for an early metal's d and 0.7 for a metal's p."}, "notes": ["Our DFT code projects the states on free atoms' orbitals, made orthogonal by Löwdin's method, and our own script averages over energy, so counts and shares are approximate.", "A shell's centre is the mean energy of the middle 80% of its filled states, over all its element's atoms, and its marks are the means around their 10% and 90% points. Its count includes its share of the bonds, so a formally empty shell has one too.", "Energies are from the Fermi level, and states are counted down to −12 eV, or −17 for Er 5d and B 2p. A shell may have gaps between its marks, so its centre is a mean and needn't be a level. Weight in a distant band can pull a mark far out, and the centre too.", "Densities of states are of both spins, and are converged to about 5%, except beside narrow peaks and in dips. Those at the Fermi level are averaged over about 0.1 eV, so beside a steep edge they take in its tail.", "The rest of the states lies in shells that aren't named, such as most elements' outer s, or in no orbital, as between the atoms. Most metals' empty p shells aren't projected on, so their neighbours' counts and shares take in part of that weight.", "The d shell of Er is wide enough to take in part of the neighbours' states, so its weight in the filled states and at the Fermi level can be too high.", "These states are calculated without spin–orbit coupling, which would split Re 5d.", "The remaining notes are on the crystal's structure and ground state.", "Er is calculated as trivalent, with its 4f electrons held in the core, so their moment and levels are left out. Its PAW file is pslibrary's, regenerated with an added f projector that was set by agreement with VASP.", "The ground state's values with spin–orbit coupling are our DFT code's without it, plus the changes that VASP finds in r²SCAN, since our DFT code can't add it with our PAW files that hold 4f electrons in the core."], "values": {"filled_shells": {"Er 5d": {"electrons_per_atom": 2.1, "centre_eV": -4.46, "lower_mark_eV": -10.2, "upper_mark_eV": -1.3}, "Re 5d": {"electrons_per_atom": 5.7, "centre_eV": -3.76, "lower_mark_eV": -7.9, "upper_mark_eV": -0.9}, "B 2p": {"electrons_per_atom": 2.5, "centre_eV": -5.17, "lower_mark_eV": -10.1, "upper_mark_eV": -2.2}}, "states_at_the_fermi_level_per_eV_per_atom": 0.25, "mean_states_per_eV_per_atom_in_ranges_from_the_fermi_level": {"−1.5 to 0 eV": 0.16, "−0.3 to 0 eV": 0.22, "0 to 0.3 eV": 0.33, "0 to 1.5 eV": 0.24}, "shares_at_the_fermi_level_percent": {"Re 5d": 58, "B 2p": 22, "Er 5d": 17, "the rest": 4}, "states_at_the_fermi_level_per_eV_per_atom_of_its_element": {"Er 5d": 0.25, "Re 5d": 0.88, "B 2p": 0.084}}, "structure": {"cell": {"a": 5.931, "b": 11.47, "c": 3.59}, "sites": [["Er", "4g", 0.1266, 0.15, 0], ["Re", "4g", 0.1334, 0.4127, 0], ["B", "4h", 0.0224, 0.6926, 0.5], ["B", "4h", 0.1142, 0.5477, 0.5], ["B", "4h", 0.1362, 0.9688, 0.5], ["B", "4h", 0.2117, 0.8151, 0.5]], "relaxed_in": "r²SCAN", "starting_structure": "a calculated one from the Materials Project"}, "ground_state": {"method": "r²SCAN", "program": "our DFT code", "energy_above_hull_meV_per_atom": 0, "magnetic_order_without_4f_moments": "none"}, "notes_on_the_results": {"notes": ["Within 1.5 eV of the Fermi level the density of states, per eV and atom and averaged over about 0.1 eV, is highest (0.47) at the lower end of that range. Within 1.5 eV of the Fermi level it is lowest (0.003) at −0.90 eV."]}, "run_times": {"this_property": ["Our DFT code, r²SCAN single point with density of states (24 atoms, 180 k-points, 1,188-point k-mesh for the density of states): 51 s on 16 vCPUs (AMD EPYC)."]}}